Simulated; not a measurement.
{"formula": "Si", "space_group": "Fd-3m", "property": "a first look at the phonon spectrum and its stability", "method": {"name": "harmonic phonons in a learned potential, starting from the crystal as relaxed in r²SCAN", "program": "the learned potential PET-MAD", "settings": {"potential": "PET-MAD"}, "run_in": "PET-MAD", "by_quantity": ["standard entropy: PET-MAD, harmonic, on a structure that the potential relaxed and DFT didn't, at 298 K", "heat capacity: PET-MAD, harmonic, at constant volume, on a structure that the potential relaxed and DFT didn't, at 298 K", "highest phonon at Γ without LO–TO splitting: PET-MAD, harmonic, on a structure that the potential relaxed and DFT didn't"], "in_general": "The potential, and not DFT, relaxes the crystal. Force constants come from moving each atom in a supercell. A potential has no electric fields or spins, so the LO–TO splitting is missing. In PET-MAD, 14 of 217 non-magnetic crystals known at room temperature have imaginary modes, and nine in ten of the stable ones' entropies lie within 8% of measured ones (CRC Handbook; Robie and Hemingway, 1995). The potential gives the forces, and no DFT is run. Our own scripts relax the crystal, and find the force constants and frequencies at the calculated wavevectors. phonopy interpolates, and the scripts sum over its modes."}, "notes": ["Dispersion: every mode's frequency in cm⁻¹ along three lines from Γ, in the reciprocal axes of the conventional cell, up to the wave that doubles the primitive cell. A point with * is interpolated."], "structure": {"origin_choice": 2, "cell": {"a": 5.444}, "sites": [["Si", "8a", 0.125, 0.125, 0.125]], "relaxed_in": "r²SCAN", "starting_structure": "a measured one from the Crystallography Open Database"}, "values": {"has_no_imaginary_phonon_by_a_learned_potential": true, "lowest_optical_phonon_at_Γ_(negative_if_imaginary)_by_a_learned_potential_in_cm⁻¹": 510, "highest_phonon_at_Γ_without_the_LO_shift_by_a_learned_potential_in_cm⁻¹": 510, "lowest_phonon_among_the_waves_that_double_the_cell_(negative_if_imaginary)_by_a_learned_potential_in_cm⁻¹": 119, "most_imaginary_phonon_(negative_or_0_if_there_is_none)_by_a_learned_potential_in_cm⁻¹": 0, "top_of_the_phonon_spectrum_by_a_learned_potential_in_cm⁻¹": 510, "mean_phonon_frequency_by_a_learned_potential_in_cm⁻¹": 331, "ratio_of_the_lowest_phonon_gap's_upper_edge_to_its_lower_(1_if_there_is_no_gap)_by_a_learned_potential": 1, "zero-point_energy_by_a_learned_potential_in_meV_per_atom": 61.5, "vibrational_entropy_at_298_K_by_a_learned_potential_in_J/(K·mol_of_atoms)": 18.9, "harmonic_heat_capacity_at_298_K_by_a_learned_potential_in_J/(K·mol_of_atoms)": 19.9}, "notes_on_the_results": {"notes": ["Harmonic phonons in the learned potential PET-MAD, which learned r²SCAN, from moving each atom in a supercell at least 18 Å across. The potential itself relaxed the crystal, to 20.17 Å³ per atom, and every value here is for that structure, which DFT didn't relax.", "Stability: no mode is imaginary at the wavevectors that were calculated, and the interpolation finds none between them, though it can miss a weak instability to a uniform strain.", "At Γ the optical modes are at 510 (×3) cm⁻¹. No mode elsewhere is higher.", "On the zone's boundary, where a wave doubles the cell, the lowest mode at each point is 119 cm⁻¹ at L and 167 cm⁻¹ at X. The softest moves the atoms mostly across the wavevector.", "The spectrum has no gap wider than 6 cm⁻¹.", "The mean frequency is 331 cm⁻¹. At 298 K the root-mean-square displacement along one axis is 0.078 Å.", "The zero-point energy is 61.5 meV per atom, and the vibrational free energy, with it, is 37 meV per atom at 298 K, −49 at 600 K and −218 at 1000 K. At 298 K the entropy is 18.9 and the heat capacity at constant volume 19.9 J/(K·mol of atoms), which is 80% of 3R. These leave out anharmonicity, thermal expansion and any part of the electrons or spins.", "Along (ζ, 0, 0), ζ = 0: 0 (×3), 510 (×3); ζ = 1/4*: 79 (×2), 117, 496 (×2), 504; ζ = 1/2: 134 (×2), 231, 469 (×2), 486; ζ = 3/4*: 158 (×2), 328, 452 (×2), 454; ζ = 1: 167 (×2), 404 (×2), 447 (×2).", "Along (ζ, ζ, 0), ζ = 0: as above; ζ = 1/4: 86, 114, 168, 485, 491, 494; ζ = 1/2: 142, 205, 283, 421, 467, 478; ζ = 3/4: 164, 229, 360, 372, 452, 466; ζ = 1: 167 (×2), 404 (×2), 447 (×2).", "Along (ζ, ζ, ζ), ζ = 0: as above; ζ = 1/8*: 58 (×2), 114, 500, 503 (×2); ζ = 1/4*: 96 (×2), 221, 476, 489 (×2); ζ = 3/8*: 113 (×2), 314, 443, 482 (×2); ζ = 1/2: 119 (×2), 377, 402, 480 (×2)."]}, "run_times": {"this_calculation": ["The learned potential PET-MAD, relaxation, and finite-displacement phonons in a supercell (256 atoms, 12 displacements): 21 s on 4 vCPUs (AMD EPYC).", "phonopy, phonon spectrum and thermal properties from given force constants (2 atoms): 1 s on 4 vCPUs (AMD EPYC).", "phonopy, phonon dispersion from given force constants (2 atoms): 1 s on 4 vCPUs (AMD EPYC).", "Together these used 92 vCPU-seconds."]}}